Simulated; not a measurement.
{"formula": "CsBiSiO4", "space_group": "P2_1/m", "property": "effective masses", "method": {"name": "r²SCAN without spin–orbit coupling or phonons, as the bare bands' conductivity masses, averaged over each edge's carriers at 300 K", "program": "The DFT code and BoltzTraP2 26.3.1"}, "notes": ["A carrier's mass is the harmonic mean over directions.", "The distance to the next band is the least at one k-point, among the states within 0.1 eV of the edge.", "Spin–orbit coupling on its heavy atoms can change the masses markedly.", "Coordinates of k are in the reciprocal axes of the conventional cell.", "The remaining notes are on the crystal's structure and ground state.", "With spin–orbit coupling a gap in r²SCAN is usually too narrow, so it needn't be nearer the real one than the gap without."], "caution": "Some of these results are doubtful; see the notes after them.", "structure": {"cell": {"a": 6.226, "b": 5.729, "c": 7.86, "beta": 108.1}, "sites": [["Cs", "2e", 0.2154, 0.25, 0.457], ["Bi", "2e", 0.2621, 0.25, 0.9688], ["Si", "2e", 0.7611, 0.25, 0.8443], ["O", "2e", 0.894, 0.25, 0.6989], ["O", "2e", 0.9544, 0.25, 0.0449], ["O", "4f", 0.4022, 0.5199, 0.1678]], "relaxed_in": "r²SCAN", "starting_structure": "a calculated one from the Alexandria database"}, "values": {"electron_mass_mₑ": 1.0, "electron_masses_by_direction_mₑ": {"at 3° from a": 0.72, "along b": 0.93, "at 3° from the normal to the ab plane": 1.9}, "electron_density_of_states_mass_mₑ": 1.6, "effective_density_of_conduction_states_at_300_K_per_cm3": 5.3e+19, "conduction_bottom_at": "near k = (0.5, 0.37, −0.5)", "distance_to_the_next_conduction_band_eV": 0.0, "hole_mass_mₑ": 4.3, "hole_masses_by_direction_mₑ": {"along b": 2.7, "at 2° from a": 3.3, "at 2° from the normal to the ab plane": 41}, "hole_density_of_states_mass_mₑ": 7.0, "effective_density_of_valence_states_at_300_K_per_cm3": 4.7e+20, "valence_top_at": "near k = (0.5, 0.3, 0)", "distance_to_the_next_valence_band_eV": 0.01}, "ground_state": {"method": "r²SCAN", "program": "dft", "energy_above_hull_meV_per_atom": 22, "magnetic_order": "none"}, "notes_on_the_results": {"notes": ["The remaining notes are on the crystal's structure and ground state.", "Without spin–orbit coupling, a wide gap in r²SCAN of an oxide of Bi is typically within about 10% of the measured edge of absorption."], "on_the_method": {"known_error": "We have no test on bands as narrow as its holes', whose masses depend strongly on the functional, and whose real carriers often hop as small polarons."}}, "run_times": {"this_property": ["r²SCAN single point with band energies, 6 runs (14 atoms, 36 k-points): from 5 s (bands at 143 k-points) to 30 s (bands at 320 k-points) on 16 vCPUs, summing to 68 s.", "r²SCAN single point with band energies (14 atoms, 36 k-points, bands at 2 k-points): 12 s on 4 vCPUs (Intel Xeon).", "BoltzTraP2, band interpolation and Boltzmann transport (14 atoms, 5 bands, 700 irreducible k-points): 32 s on 4 vCPUs (Intel Xeon).", "Together these used 21 vCPU-minutes."]}}